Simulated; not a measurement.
{"material": "amorphous SiO₂/largely crystalline HfO₂ with an oxide layer of 50% Nb and 50% Sn", "family": "dipole layers between amorphous silica and largely crystalline hafnia", "design": {"dopant": "Sn", "codopant": "Nb", "share": 50}, "added_cations_1e14_per_cm2": {"Nb": 3.63, "Sn": 3.63}, "method": "Learned potentials made this structure. NEP89 quenched the two films, and PET-MAD relaxed them, and then, with every mass set to 25 u, melted the middle of the stack at 5000 K, held it at 3200 K for 4.5 ps, cooled it to 1400 K in 9 ps and then to 100 K, and relaxed it. r²SCAN at 500 eV (PAW, Γ point, dipole correction) then relaxed it for up to 12 steps, towards 0.12 eV/Å. Atoms tagged 0 stayed where the potentials put them, and those tagged 2 moved as one body. The undoped stacks' and crystalline oxides' values were calculated beforehand in the DFT code, with the same PAW files. A threshold shift is the vacuum step of a blank, which is the same stack with a layer of HfO₂, less this stack's.", "check_against_measurements": "This method missed its check: for six elements, differences between mean shifts were 0.32 V off, where 0.25 was allowed and predicting no change gives 0.44. That supports a large change's direction, and not its size. The other quantities are unchecked. No measured shift was compared for Nb. No measured shift was compared for Sn.", "limits": "There is no silicon channel, gate metal or fixed charge, and the layer was put at the interface by hand. The potentials have no explicit long-range electrostatics. PET-MAD's energies favour large dipoles more than r²SCAN's do, so it probably exaggerates differences between layers. The slab's free faces can set its gap. The melt's height is fixed by an assumed volume for each oxide, which the added thickness mostly repeats.", "note": "This is one small glass. Its step scatters from glass to glass by 0.6 to 1.2 V, depending on the layer, so only the mean of many is a prediction. A state's shares are as the DFT code divides it among the atoms, and another division would give other shares.", "zero_of_the_shifts": "The blank only adds HfO₂ to HfO₂, which should shift nothing, yet its vacuum step lies 0.26 ± 0.05 V from that of the stack with no layer, for an unknown cause. So the zero of these shifts is unsure by about that much, and those from the blank were mostly more negative than the measured ones. This layer's mean shift is negative from the blank and positive from the stack with no layer, so the calculation doesn't show which way it moves a threshold.", "threshold_shift_of_all_cells_V": {"mean": -0.095, "standard_error": 0.073, "cells": 119, "mean_from_the_stack_with_no_layer": 0.182}, "r2SCAN": {"vacuum_step_hafnia_less_silica_eV": -0.761, "slab_gap_eV": 2.794, "highest_filled_state_shares": {"Si": 0.0, "O": 0.95, "Hf": 0.04, "Sn": 0.0, "Nb": 0.0}, "lowest_empty_state_shares": {"Si": 0.03, "O": 0.55, "Hf": 0.02, "Sn": 0.37, "Nb": 0.03}, "threshold_shift_V": -0.487, "largest_force_left_eV_per_angstrom": 0.115, "dopants": {"Nb": {"effective_coordination_number": 5.08, "oxygen_bond_angstrom": 1.947, "share_of_its_oxygens_on_Si": 0.25, "share_of_its_oxygens_on_Hf": 0.55}, "Sn": {"effective_coordination_number": 4.79, "oxygen_bond_angstrom": 2.023, "share_of_its_oxygens_on_Si": 0.29, "share_of_its_oxygens_on_Hf": 0.53}}, "Si_O_Si_bridges": 43, "oxygens_on_one_Si": 10, "O_O_bonds": 0}, "structure_from_the_learned_potentials": {"cell_angstrom": [10.5, 10.5, 30.0], "elements": "Si O O O O O O Si O Si O O Si O Si Si O O O O O O O Si O Si Si Si O Si O O Si O Si O O O Si Si O O O O O O Si Si O O O O O O Si Si O O O O O Si Si O O O O Si O Si O Si Hf O O Hf O O Hf Hf Hf O O Hf O O Hf O O O O O O Hf Hf O O Hf O O O O O O O O Hf O O Hf O O Hf Hf O O Hf O O O O O O Hf O Hf O O O Hf O O O Hf Hf Hf Hf O O O O O Hf Hf O O O Sn O Sn O Nb O Sn O O O O O Nb O O Sn O O O O Nb O Nb", "tags": "11101010101011101001100101010110001111101001011000011100110100110100000121111222111222112121221211121112111222122122121122212111121221212121222211111111111111111111111111", "positions_angstrom": [[7.66, 3.579, 12.174], [2.111, 0.246, 11.516], [7.718, 2.351, 14.95], [4.388, 4.452, 6.348], [2.807, 8.223, 11.915], [7.135, 4.186, 6.281], [3.916, 3.897, 14.037], [8.097, 5.47, 6.657], [10.309, 2.445, 14.708], [2.338, 1.19, 6.093], [6.474, 1.156, 10.098], [5.652, 2.505, 7.726], [5.786, 7.642, 9.884], [7.128, 6.739, 10.03], [0.599, 5.845, 13.52], [0.326, 8.301, 8.718], [8.415, 8.063, 12.306], [5.387, 7.601, 8.326], [7.51, 8.94, 7.259], [7.232, 10.366, 12.442], [4.829, 7.13, 13.165], [2.685, 3.723, 8.061], [7.8, 0.941, 7.85], [2.788, 4.201, 12.915], [9.202, 10.196, 5.704], [6.083, 0.081, 11.252], [0.176, 9.542, 6.035], [3.784, 6.943, 11.963], [9.549, 5.746, 5.956], [2.469, 1.704, 10.997], [10.395, 6.431, 12.177], [5.148, 8.707, 6.064], [6.307, 1.23, 8.497], [0.181, 9.492, 7.65], [1.748, 9.202, 11.224], [8.643, 2.248, 12.055], [9.712, 7.912, 9.893], [4.567, 6.89, 10.577], [7.334, 5.241, 9.415], [5.132, 10.328, 6.32], [2.968, 2.756, 12.119], [1.743, 5.409, 6.12], [5.978, 4.854, 8.562], [3.113, 5.477, 11.996], [0.517, 6.892, 7.927], [3.511, 1.762, 9.736], [5.299, 7.701, 14.59], [0.481, 6.482, 6.353], [0.49, 7.967, 5.568], [2.345, 2.781, 5.635], [3.814, 0.568, 5.775], [5.94, 9.119, 10.559], [1.594, 8.801, 9.65], [1.215, 4.368, 13.232], [2.765, 4.144, 6.49], [6.256, 7.944, 6.995], [7.664, 4.279, 10.679], [6.768, 8.382, 14.34], [8.501, 5.274, 8.232], [4.826, 0.673, 12.074], [6.557, 0.323, 5.658], [7.849, 10.387, 6.588], [7.779, 9.11, 13.336], [0.303, 9.025, 11.949], [1.267, 0.123, 5.463], [1.244, 2.378, 10.079], [5.297, 0.058, 7.946], [2.272, 2.344, 8.806], [1.971, 1.234, 7.676], [5.749, 4.013, 7.172], [7.004, 6.656, 6.377], [9.806, 7.812, 11.527], [9.891, 2.256, 24.102], [4.197, 9.24, 18.908], [7.055, 3.944, 20.768], [0.395, 5.815, 20.375], [9.711, 0.489, 20.717], [3.493, 4.004, 24.528], [2.05, 7.503, 23.007], [4.641, 5.753, 24.094], [2.981, 3.941, 19.32], [10.272, 5.646, 14.98], [3.04, 7.353, 17.245], [9.889, 5.755, 24.11], [5.891, 5.754, 22.51], [5.933, 0.502, 24.476], [0.332, 2.284, 20.432], [1.754, 4.027, 20.925], [8.741, 7.506, 24.537], [3.24, 1.184, 14.294], [8.744, 0.512, 24.536], [1.753, 7.559, 20.854], [8.742, 4.004, 24.532], [4.639, 9.25, 24.1], [9.332, 9.278, 16.634], [0.64, 9.248, 22.525], [1.952, 5.8, 19.037], [8.313, 0.568, 19.196], [9.71, 7.626, 20.434], [0.684, 4.006, 24.475], [4.442, 7.285, 20.318], [1.705, 2.362, 18.97], [9.725, 9.642, 18.567], [3.168, 9.252, 22.713], [6.96, 7.418, 20.878], [8.25, 7.804, 17.079], [0.366, 9.327, 20.414], [8.42, 2.256, 22.713], [0.684, 0.505, 24.475], [7.306, 7.505, 23.003], [5.679, 1.198, 14.809], [3.492, 7.503, 24.527], [9.891, 9.254, 24.112], [5.711, 5.67, 20.399], [8.419, 9.257, 22.726], [3.165, 5.753, 22.711], [4.04, 0.15, 15.798], [0.647, 2.254, 22.519], [1.767, 0.503, 20.814], [4.549, 0.499, 20.6], [0.639, 5.758, 22.523], [3.171, 2.252, 22.718], [5.933, 4.01, 24.475], [5.622, 2.25, 20.378], [3.493, 0.501, 24.531], [5.637, 9.231, 20.388], [9.576, 5.763, 18.756], [2.713, 0.418, 17.14], [9.782, 4.086, 20.608], [7.307, 0.506, 23.008], [8.882, 9.904, 14.324], [8.418, 5.756, 22.722], [5.932, 7.5, 24.471], [8.391, 4.072, 19.032], [7.304, 4.006, 23.003], [3.029, 0.595, 19.088], [4.639, 2.253, 24.107], [7.024, 0.622, 20.83], [5.893, 2.26, 22.524], [9.433, 2.272, 18.946], [0.683, 7.505, 24.485], [5.894, 9.249, 22.518], [2.055, 4.003, 23.002], [2.056, 0.502, 23.004], [7.01, 5.744, 18.877], [1.785, 6.815, 14.078], [4.468, 4.046, 20.713], [1.566, 6.731, 16.052], [5.508, 0.656, 17.154], [8.197, 7.398, 19.056], [5.415, 3.443, 16.354], [6.761, 1.909, 16.642], [8.276, 4.541, 13.352], [8.984, 1.358, 13.763], [5.388, 6.405, 15.594], [8.194, 0.596, 16.981], [4.306, 8.798, 15.178], [0.47, 8.312, 16.245], [6.917, 2.288, 18.681], [2.932, 7.718, 19.098], [2.578, 4.943, 16.243], [8.229, 3.843, 16.936], [9.056, 3.99, 15.145], [4.476, 5.153, 18.325], [7.16, 9.235, 19.102], [6.163, 3.066, 12.583], [1.745, 9.187, 18.945], [4.707, 2.054, 13.473], [4.184, 2.318, 18.908], [4.455, 5.007, 16.464]]}, "structure_after_r2SCAN": {"cell_angstrom": [10.5, 10.5, 30.0], "elements": "Si O O O O O O Si O Si O O Si O Si Si O O O O O O O Si O Si Si Si O Si O O Si O Si O O O Si Si O O O O O O Si Si O O O O O O Si Si O O O O O Si Si O O O O Si O Si O Si Hf O O Hf O O Hf Hf Hf O O Hf O O Hf O O O O O O Hf Hf O O Hf O O O O O O O O Hf O O Hf O O Hf Hf O O Hf O O O O O O Hf O Hf O O O Hf O O O Hf Hf Hf Hf O O O O O Hf Hf O O O Sn O Sn O Nb O Sn O O O O O Nb O O Sn O O O O Nb O Nb", "tags": "11101010101011101001100101010110001111101001011000011100110100110100000121111222111222112121221211121112111222122122121122212111121221212121222211111111111111111111111111", "positions_angstrom": [[7.549, 3.587, 12.122], [2.027, 0.233, 11.506], [7.488, 2.417, 14.847], [4.388, 4.452, 6.348], [2.835, 8.241, 11.89], [7.135, 4.186, 6.281], [3.781, 3.965, 13.959], [8.097, 5.47, 6.657], [10.098, 2.474, 14.716], [2.338, 1.19, 6.093], [6.434, 1.143, 10.094], [5.652, 2.505, 7.726], [5.751, 7.628, 9.89], [7.116, 6.751, 10.028], [0.432, 5.825, 13.467], [0.326, 8.301, 8.718], [8.349, 8.133, 12.252], [5.387, 7.601, 8.326], [7.51, 8.94, 7.259], [7.091, 10.392, 12.434], [4.733, 6.997, 13.151], [2.685, 3.723, 8.061], [7.8, 0.941, 7.85], [2.638, 4.22, 12.845], [9.202, 10.196, 5.704], [5.96, 0.091, 11.236], [0.176, 9.542, 6.035], [3.722, 6.898, 11.916], [9.549, 5.746, 5.956], [2.415, 1.676, 10.977], [10.236, 6.391, 12.11], [5.148, 8.707, 6.064], [6.307, 1.23, 8.497], [0.181, 9.492, 7.65], [1.722, 9.176, 11.229], [8.522, 2.248, 12.029], [9.676, 7.955, 9.861], [4.554, 6.819, 10.557], [7.327, 5.255, 9.401], [5.132, 10.328, 6.32], [2.862, 2.776, 12.069], [1.743, 5.409, 6.12], [5.978, 4.854, 8.562], [2.935, 5.492, 11.906], [0.517, 6.892, 7.927], [3.489, 1.746, 9.742], [5.163, 7.7, 14.532], [0.481, 6.482, 6.353], [0.49, 7.967, 5.568], [2.345, 2.781, 5.635], [3.814, 0.568, 5.775], [5.83, 9.107, 10.576], [1.589, 8.774, 9.654], [1.067, 4.356, 13.171], [2.765, 4.144, 6.49], [6.256, 7.944, 6.995], [7.622, 4.264, 10.633], [6.641, 8.357, 14.252], [8.501, 5.274, 8.232], [4.692, 0.707, 12.018], [6.557, 0.323, 5.658], [7.849, 10.387, 6.588], [7.655, 9.125, 13.292], [0.293, 8.953, 11.962], [1.267, 0.123, 5.463], [1.208, 2.352, 10.043], [5.297, 0.058, 7.946], [2.272, 2.344, 8.806], [1.971, 1.234, 7.676], [5.749, 4.013, 7.172], [7.004, 6.656, 6.377], [9.737, 7.815, 11.494], [9.463, 2.389, 23.949], [3.852, 9.362, 18.764], [6.639, 4.069, 20.614], [0.011, 5.933, 20.217], [9.314, 0.608, 20.603], [3.065, 4.138, 24.375], [1.622, 7.636, 22.854], [4.213, 5.886, 23.941], [2.59, 4.066, 19.148], [10.089, 5.629, 14.917], [2.766, 7.48, 17.111], [9.461, 5.888, 23.957], [5.463, 5.887, 22.356], [5.505, 0.636, 24.323], [-0.039, 2.4, 20.28], [1.352, 4.163, 20.746], [8.313, 7.639, 24.384], [3.083, 1.261, 14.214], [8.316, 0.645, 24.383], [1.364, 7.669, 20.688], [8.314, 4.137, 24.379], [4.211, 9.383, 23.947], [9.063, 9.354, 16.539], [0.212, 9.381, 22.372], [1.55, 5.931, 18.831], [7.954, 0.676, 19.08], [9.328, 7.753, 20.271], [0.256, 4.14, 24.322], [4.048, 7.4, 20.176], [1.33, 2.481, 18.801], [9.412, 9.789, 18.45], [2.74, 9.385, 22.56], [6.555, 7.543, 20.715], [7.927, 7.924, 16.965], [-0.004, 9.456, 20.266], [7.992, 2.389, 22.56], [0.256, 0.638, 24.322], [6.878, 7.638, 22.85], [5.522, 1.166, 14.723], [3.064, 7.636, 24.374], [9.463, 9.387, 23.959], [5.311, 5.778, 20.245], [7.991, 9.39, 22.572], [2.737, 5.886, 22.558], [3.806, 0.156, 15.706], [0.219, 2.387, 22.366], [1.368, 0.642, 20.653], [4.142, 0.636, 20.442], [0.211, 5.891, 22.37], [2.743, 2.385, 22.565], [5.505, 4.143, 24.322], [5.213, 2.377, 20.226], [3.065, 0.634, 24.378], [5.275, 9.38, 20.234], [9.199, 5.865, 18.62], [2.412, 0.473, 16.968], [9.384, 4.205, 20.478], [6.879, 0.639, 22.855], [8.725, 9.939, 14.296], [7.99, 5.889, 22.569], [5.504, 7.633, 24.318], [8.014, 4.177, 18.924], [6.876, 4.139, 22.85], [2.658, 0.723, 18.919], [4.211, 2.386, 23.954], [6.61, 0.731, 20.675], [5.465, 2.393, 22.371], [9.07, 2.383, 18.811], [0.255, 7.638, 24.332], [5.466, 9.382, 22.365], [1.627, 4.136, 22.849], [1.628, 0.635, 22.851], [6.636, 5.858, 18.729], [1.586, 6.821, 14.032], [4.049, 4.17, 20.57], [1.286, 6.741, 16.001], [5.196, 0.734, 17.079], [7.811, 7.498, 18.923], [5.148, 3.489, 16.238], [6.472, 1.968, 16.532], [8.14, 4.57, 13.285], [8.794, 1.389, 13.75], [5.228, 6.468, 15.606], [7.886, 0.667, 16.853], [4.159, 8.833, 15.013], [0.152, 8.296, 16.173], [6.564, 2.386, 18.554], [2.578, 7.843, 18.966], [2.35, 4.976, 16.165], [7.905, 3.924, 16.833], [8.832, 4.023, 15.105], [4.166, 5.255, 18.222], [6.819, 9.351, 18.961], [6.035, 3.096, 12.502], [1.401, 9.316, 18.806], [4.579, 2.11, 13.425], [3.808, 2.458, 18.737], [4.219, 5.064, 16.372]]}, "run_times": ["melt and quench of 2 cells with the learned potential PET-MAD, 64 runs (170 atoms): 2,131 to 8,545 s each on 4 vCPUs (AMD EPYC, Intel Xeon).", "r²SCAN relaxation, 128 runs (170 atoms): 104 to 881 s each on 16 vCPUs (AMD EPYC, Intel Xeon).", "HSE06 single point, 3 runs (170 atoms): 659 to 1,040 s each on 16 vCPUs (AMD EPYC, Intel Xeon)."]}